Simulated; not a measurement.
{"formula": "Na3AsOS3", "space_group": "Cmc2_1", "property": "spin–orbit splittings at the band edges", "method": {"name": "r²SCAN with spin–orbit coupling", "program": "dft", "known_error": "In our tests on 11 semiconductors with no atom heavier than tellurium, r²SCAN's split-off energies were typically 5% under the measured ones (in Carrier and Wei, arXiv:cond-mat/0403409), while its gaps are usually too narrow, and its spin splittings have had only one test against measurement (Sakano et al., arXiv:1205.3005)."}, "notes": ["The bands, and so the gap, were made self-consistent with spin–orbit coupling, with no atom moved.", "The remaining notes are on the crystal's structure and ground state.", "The gap in r²SCAN is typically 20 to 30% too narrow, by our tests."], "values": {"r²SCAN_gap_without_the_coupling_eV": 2.67, "r²SCAN_gap_with_the_coupling_eV": 2.67, "valence_top_at": "Γ", "conduction_bottom_at": "Γ", "valence_spin_splitting_meV": 0, "valence_spin_splitting_coefficient_α_eV_Å": "under 0.05", "conduction_spin_splitting_meV": 0, "conduction_spin_splitting_coefficient_α_eV_Å": "under 0.05"}, "structure": {"cell": {"a": 9.67, "b": 11.794, "c": 5.96}, "sites": [["Na", "4a", 0, 0.1319, 0], ["Na", "8b", 0.2031, 0.3826, 0.0469], ["As", "4a", 0, 0.2963, 0.4419], ["O", "4a", 0, 0.3062, 0.159], ["S", "4a", 0, 0.1151, 0.525], ["S", "8b", 0.1887, 0.3715, 0.5671]], "relaxed_in": "r²SCAN", "starting_structure": "a calculated one from the Open Quantum Materials Database"}, "ground_state": {"method": "r²SCAN", "program": "dft", "energy_above_hull_meV_per_atom": 11, "magnetic_order": "none"}, "notes_on_the_results": {"notes": ["Without the coupling, neither edge is a threefold level that lies clear of the other bands, so no split-off energy is given.", "Spins at the valence edge: the band's two branches lie within 1 meV of each other. Near Γ they have no splitting that is linear in k, or one with a coefficient under 0.05 eV Å. The fit gives about 0.028, which is too small to be resolved here.", "Spins at the conduction edge: the band's two branches lie within 1 meV of each other. Near Γ they have no splitting that is linear in k, or one with a coefficient under 0.05 eV Å. The fit gives about 0.028, which is too small to be resolved here."]}, "run_times": {"this_property": ["r²SCAN+SOC single point with band energies (16 atoms, 32 k-points, with a search for the band edges over many further k-points): 56 s on 16 vCPUs (Intel Xeon)."]}}